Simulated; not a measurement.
{"formula": "RbUOS2", "space_group": "P2_1/m", "property": "electric field gradients and quadrupole couplings", "method": {"name": "r²SCAN+rVV10", "program": "dft", "known_error": "In our tests on 74 crystals, none a known magnet or with a U, 83 quadrupole couplings lay typically 10% from the measured ones, but small ones can be far off, and in four salts with nearly degenerate d orbitals Fe's Mössbauer splittings were mostly 1.6 to 3 times too large."}, "notes": ["The gradients are for atoms at rest. Vzz is the tensor's principal value of largest size. A coupling is the size of eQVzz/h, for the isotope's tabulated quadrupole moment Q (Stone, IAEA, INDC(NDS)-0833, 2021). A site's number counts its element's sites in the structure's order.", "Spin–orbit coupling is left out, which can move the gradients at and beside U. In our tests it moved some heavy elements' by next to nothing, and Bi's in Bi₂Se₃ by over half.", "The gradients are those of the magnetic state, whose order, uneven filling of the orbitals or slight distortion can give a site a gradient or an asymmetry that the structure's symmetry forbids. Where it makes a site's atoms differ, the largest is given. An NQR line leaves out the hyperfine field of that order, which would split it.", "The remaining notes are on the crystal's structure and ground state.", "A partly filled 5f shell has several states in r²SCAN, and a calculation can end in one that is up to 0.1 eV per atom above the lowest, with another gap and another ranking of the magnetic orders.", "The ground state's moments on uranium are the spins alone, without the orbital moments that spin–orbit coupling brings. The real moments on uranium, and their order, may be quite different, or they may vanish.", "r²SCAN puts the filled 5f levels of uranium too high and the empty ones too low, so the real gap may be much wider than r²SCAN's.", "With spin–orbit coupling a gap in r²SCAN+rVV10 is usually too narrow, so it needn't be nearer the real one than the gap without.", "r²SCAN+rVV10 can choose the wrong magnetic order, or give one to a crystal that really has none."], "caution": "Some of these results are doubtful; see the notes after them.", "structure": {"cell": {"a": 7.606, "b": 4.105, "c": 8.802, "beta": 104.98}, "sites": [["Rb", "2e", 0.1936, 0.25, 0.3166], ["U", "2e", 0.3133, 0.25, 0.8253], ["O", "2e", 0.063, 0.25, 0.7674], ["S", "2e", 0.6565, 0.25, 0.3598], ["S", "2e", 0.678, 0.25, 0.9591]], "relaxed_in": "r²SCAN+rVV10", "starting_structure": "a calculated one from the Alexandria database"}, "values": {"sites": {"Rb": {"Vzz_1e21_V_per_m2": 2.88, "asymmetry": 0.63, "Vzz_axis": "at 88° to its shortest bond (to O)", "isotope": "87Rb", "quadrupole_coupling_size_MHz": 9.3, "highest_NQR_line_MHz": 4.95}, "U": {"Vzz_1e21_V_per_m2": null}, "O": {"Vzz_1e21_V_per_m2": -0.92, "asymmetry": 0.32, "isotope": "17O", "quadrupole_coupling_size_MHz": 0.568, "highest_NQR_line_MHz": 0.167}, "S1": {"Vzz_1e21_V_per_m2": -1.53, "asymmetry": 0.33, "isotope": "33S", "quadrupole_coupling_size_MHz": 2.57, "highest_NQR_line_MHz": 1.31}, "S2": {"Vzz_1e21_V_per_m2": -1.0, "asymmetry": 0.84, "isotope": "33S", "quadrupole_coupling_size_MHz": 1.68, "highest_NQR_line_MHz": 0.934}}}, "ground_state": {"method": "r²SCAN+rVV10", "program": "dft", "energy_above_hull_meV_per_atom": 56, "magnetic_order": "antiferromagnetic"}, "notes_on_the_results": {"notes": ["In 10²¹ V/m², Vzz comes out as +17.8 (asymmetry 0.80) at U. That isn't given as a value, since the f shell may be partly filled, and this calculation can't be relied on for which of its orbitals are filled.", "Where the asymmetry is near 1, Vzz's sign and axis say little."]}, "run_times": {"this_property": ["r²SCAN+rVV10 single point with electric field gradients (20 atoms, 72 k-points, spin-polarised): 3.5 min on 16 vCPUs (Intel Xeon)."]}}